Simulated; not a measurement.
{"material": "amorphous SiO₂/largely crystalline HfO₂ with an oxide layer of 75% Mo and 25% La", "family": "dipole layers between amorphous silica and largely crystalline hafnia", "design": {"dopant": "Mo", "codopant": "La", "share": 25}, "added_cations_1e14_per_cm2": {"La": 1.81, "Mo": 5.44}, "method": "Learned potentials made this structure. NEP89 quenched the two films, and PET-MAD relaxed them, and then, with every mass set to 25 u, melted the middle of the stack at 5000 K, held it at 3200 K for 4.5 ps, cooled it to 1400 K in 9 ps and then to 100 K, and relaxed it. r²SCAN at 500 eV (PAW, Γ point, dipole correction) then relaxed it for up to 12 steps, towards 0.12 eV/Å. Atoms tagged 0 stayed where the potentials put them, and those tagged 2 moved as one body. The undoped stacks' and crystalline oxides' values were calculated beforehand in the DFT code, with the same PAW files. A threshold shift is the vacuum step of a blank, which is the same stack with a layer of HfO₂, less this stack's.", "check_against_measurements": "This method missed its check: for six elements, differences between mean shifts were 0.32 V off, where 0.25 was allowed and predicting no change gives 0.44. That supports a large change's direction, and not its size. The other quantities are unchecked. No measured shift was compared for Mo.", "limits": "There is no silicon channel, gate metal or fixed charge, and the layer was put at the interface by hand. The potentials have no explicit long-range electrostatics. PET-MAD's energies favour large dipoles more than r²SCAN's do, so it probably exaggerates differences between layers. The slab's free faces can set its gap. The melt's height is fixed by an assumed volume for each oxide, which the added thickness mostly repeats.", "note": "This is one small glass. Its step scatters from glass to glass by 0.6 to 1.2 V, depending on the layer, so only the mean of many is a prediction. A state's shares are as the DFT code divides it among the atoms, and another division would give other shares.", "zero_of_the_shifts": "The blank only adds HfO₂ to HfO₂, which should shift nothing, yet its vacuum step lies 0.26 ± 0.05 V from that of the stack with no layer, for an unknown cause. So the zero of these shifts is unsure by about that much, and those from the blank were mostly more negative than the measured ones.", "threshold_shift_of_all_cells_V": {"mean": -0.326, "standard_error": 0.084, "cells": 125, "mean_from_the_stack_with_no_layer": -0.053}, "r2SCAN": {"vacuum_step_hafnia_less_silica_eV": -2.226, "slab_gap_eV": 1.632, "highest_filled_state_shares": {"O": 0.97, "Si": 0.01, "Hf": 0.0, "La": 0.0, "Mo": 0.02}, "lowest_empty_state_shares": {"O": 0.38, "Si": 0.0, "Hf": 0.02, "La": 0.0, "Mo": 0.59}, "threshold_shift_V": 1.251, "largest_force_left_eV_per_angstrom": 0.308, "dopants": {"La": {"effective_coordination_number": 5.81, "oxygen_bond_angstrom": 2.427, "share_of_its_oxygens_on_Si": 0.15, "share_of_its_oxygens_on_Hf": 0.38}, "Mo": {"effective_coordination_number": 3.96, "oxygen_bond_angstrom": 1.781, "share_of_its_oxygens_on_Si": 0.08, "share_of_its_oxygens_on_Hf": 0.48}}, "Si_O_Si_bridges": 46, "oxygens_on_one_Si": 4, "O_O_bonds": 0}, "structure_from_the_learned_potentials": {"cell_angstrom": [10.5, 10.5, 31.0], "elements": "O O O O O O Si O Si Si Si O O O O O Si Si Si O O O O O O Si Si Si O O O Si O O O O Si O O O O Si O O O O Si Si O O Si Si O O Si O O O O O Si Si Si Si O O O Si O O O Si O O Hf O O Hf O Hf O O O Hf O Hf O O O O Hf O Hf Hf Hf Hf O O O O O O Hf O O O Hf O Hf O O O O Hf O O Hf Hf O O O Hf O O Hf O Hf O O O Hf Hf O O O Hf Hf O O O O Hf O O La O O O O O Mo O O O Mo O Mo Mo O O O O Mo La Mo O O O O O O O O", "tags": "10111001101101000101001001100010000101111001000010001111001111100101010121112212222122111221211121121122211112112222121221122112211122122111222111111111111111111111111111111", "positions_angstrom": [[7.781, 2.63, 9.968], [5.072, 6.774, 6.686], [5.646, 5.955, 10.098], [7.944, 4.397, 11.846], [1.417, 8.343, 12.076], [7.881, 7.636, 6.348], [1.552, 8.604, 6.691], [5.766, 8.539, 10.815], [4.089, 5.542, 10.02], [4.148, 9.952, 6.523], [8.29, 0.099, 11.885], [3.322, 6.67, 10.916], [2.979, 3.093, 6.593], [3.649, 2.256, 12.642], [3.766, 5.393, 8.415], [9.77, 1.144, 8.78], [4.413, 2.364, 6.824], [5.732, 8.987, 12.372], [8.202, 1.289, 9.184], [3.866, 4.101, 10.732], [1.189, 4.68, 8.175], [5.832, 3.13, 6.516], [1.912, 0.316, 12.356], [2.469, 7.542, 7.555], [9.342, 5.638, 5.627], [1.778, 6.795, 11.489], [3.486, 0.712, 12.118], [9.357, 4.074, 6.074], [6.7, 7.83, 8.54], [0.802, 9.751, 7.554], [1.017, 6.673, 10.058], [0.252, 5.694, 9.036], [4.373, 0.968, 5.976], [9.897, 6.681, 8.035], [2.63, 5.498, 6.092], [7.937, 6.896, 10.632], [3.447, 0.871, 8.977], [8.2, 1.665, 12.339], [0.721, 9.858, 10.11], [5.924, 2.867, 11.881], [1.48, 5.954, 12.785], [7.42, 2.819, 6.796], [1.883, 1.278, 8.794], [4.666, 4.9, 13.094], [0.444, 3.66, 5.986], [4.423, 2.023, 8.413], [1.805, 4.212, 6.718], [0.62, 0.262, 8.794], [7.169, 9.717, 12.656], [3.784, 10.035, 8.116], [9.432, 7.019, 6.495], [6.34, 7.835, 6.962], [4.514, 10.047, 12.707], [9.699, 4.977, 10.053], [6.504, 7.322, 10.044], [5.546, 5.953, 15.281], [8.34, 2.939, 5.388], [7.462, 1.465, 7.729], [5.653, 7.56, 13.173], [3.776, 0.647, 10.527], [4.496, 3.567, 12.138], [8.774, 5.642, 11.221], [4.764, 6.368, 13.846], [3.541, 6.37, 7.141], [8.438, 3.956, 7.472], [7.962, 0.067, 10.255], [2.795, 9.296, 5.818], [7.485, 2.896, 11.538], [5.598, 9.187, 6.398], [9.796, 10.054, 12.251], [0.24, 7.899, 5.952], [0.813, 9.812, 11.702], [7.857, 2.974, 23.594], [3.422, 7.015, 14.359], [2.474, 6.528, 21.51], [10.434, 3.54, 13.592], [7.857, 9.975, 23.594], [4.019, 1.22, 24.091], [3.187, 0.785, 15.027], [1.353, 6.469, 25.186], [7.901, 1.222, 25.551], [10.385, 6.471, 23.792], [10.384, 2.971, 23.794], [7.752, 3.083, 21.445], [2.648, 4.72, 25.562], [1.354, 2.969, 25.187], [1.248, 8.133, 21.572], [4.602, 4.97, 18.049], [9.048, 1.247, 21.969], [7.9, 4.722, 25.549], [6.608, 2.969, 25.181], [3.772, 8.201, 21.946], [9.271, 4.72, 24.078], [5.11, 1.137, 19.988], [7.918, 2.988, 18.124], [7.69, 10.022, 21.494], [0.207, 1.22, 25.607], [6.507, 1.318, 21.404], [1.303, 1.156, 21.858], [5.461, 1.219, 25.612], [0.312, 7.411, 18.404], [5.517, 8.427, 18.081], [1.354, 9.969, 25.187], [0.206, 4.721, 25.608], [2.607, 6.473, 23.605], [1.271, 2.796, 19.942], [5.077, 4.824, 20.223], [8.924, 4.695, 21.929], [2.573, 2.764, 21.474], [10.383, 9.969, 23.795], [6.309, 6.438, 19.942], [3.834, 1.211, 21.868], [5.132, 9.97, 23.799], [6.607, 6.469, 25.18], [2.648, 1.223, 25.563], [5.46, 8.219, 25.612], [5.148, 8.154, 20.23], [9.271, 1.22, 24.079], [0.93, 2.304, 15.828], [2.606, 2.974, 23.604], [7.858, 6.474, 23.594], [7.718, 6.42, 21.462], [6.481, 1.207, 18.272], [2.648, 8.222, 25.56], [4.02, 8.219, 24.089], [9.031, 8.297, 21.954], [10.225, 8.399, 20.245], [5.46, 4.72, 25.612], [7.9, 8.221, 25.548], [8.903, 2.455, 19.78], [2.458, 9.924, 21.47], [10.46, 1.184, 20.306], [0.206, 8.218, 25.609], [5.132, 2.97, 23.799], [6.446, 9.831, 19.783], [6.608, 9.968, 25.181], [9.271, 8.22, 24.078], [0.966, 5.582, 20.451], [1.106, 9.983, 19.964], [6.529, 8.255, 21.705], [5.132, 6.469, 23.797], [4.019, 4.719, 24.09], [2.606, 9.976, 23.604], [3.515, 4.665, 21.839], [1.394, 7.717, 14.594], [9.082, 6.676, 19.995], [3.884, 3.556, 15.852], [9.211, 4.628, 18.216], [3.981, 2.898, 19.888], [5.68, 10.173, 16.114], [6.586, 9.842, 17.759], [6.588, 3.5, 19.587], [8.651, 1.779, 16.6], [0.038, 10.09, 15.549], [0.087, 5.69, 18.831], [0.249, 5.945, 15.327], [10.316, 1.09, 16.392], [9.815, 5.059, 14.028], [2.858, 8.946, 16.417], [9.081, 10.037, 20.017], [9.431, 6.256, 12.564], [3.721, 0.91, 17.806], [3.815, 10.384, 16.307], [2.297, 2.855, 17.787], [5.138, 4.59, 16.417], [0.399, 1.091, 18.095], [8.148, 9.355, 17.372], [6.592, 3.655, 16.67], [1.377, 5.01, 17.852], [6.362, 4.685, 21.782], [3.956, 9.946, 20.068], [3.779, 6.54, 20.021], [8.316, 4.759, 14.781]]}, "structure_after_r2SCAN": {"cell_angstrom": [10.5, 10.5, 31.0], "elements": "O O O O O O Si O Si Si Si O O O O O Si Si Si O O O O O O Si Si Si O O O Si O O O O Si O O O O Si O O O O Si Si O O Si Si O O Si O O O O O Si Si Si Si O O O Si O O O Si O O Hf O O Hf O Hf O O O Hf O Hf O O O O Hf O Hf Hf Hf Hf O O O O O O Hf O O O Hf O Hf O O O O Hf O O Hf Hf O O O Hf O O Hf O Hf O O O Hf Hf O O O Hf Hf O O O O Hf O O La O O O O O Mo O O O Mo O Mo Mo O O O O Mo La Mo O O O O O O O O", "tags": "10111001101101000101001001100010000101111001000010001111001111100101010121112212222122111221211121121122211112112222121221122112211122122111222111111111111111111111111111111", "positions_angstrom": [[7.813, 2.636, 9.947], [5.072, 6.774, 6.686], [5.686, 5.921, 10.077], [7.84, 4.409, 11.776], [1.435, 8.305, 12.101], [7.881, 7.636, 6.348], [1.552, 8.604, 6.691], [5.788, 8.492, 10.816], [4.124, 5.521, 10.006], [4.148, 9.952, 6.523], [8.312, 0.092, 11.874], [3.36, 6.679, 10.868], [2.979, 3.093, 6.593], [3.683, 2.197, 12.649], [3.766, 5.393, 8.415], [9.77, 1.144, 8.78], [4.413, 2.364, 6.824], [5.773, 8.938, 12.364], [8.202, 1.289, 9.184], [3.883, 4.074, 10.71], [1.189, 4.68, 8.175], [5.832, 3.13, 6.516], [1.951, 0.278, 12.358], [2.469, 7.542, 7.555], [9.342, 5.638, 5.627], [1.84, 6.813, 11.477], [3.516, 0.661, 12.104], [9.357, 4.074, 6.074], [6.7, 7.83, 8.54], [0.802, 9.751, 7.554], [1.007, 6.621, 10.108], [0.252, 5.694, 9.036], [4.373, 0.968, 5.976], [9.897, 6.681, 8.035], [2.63, 5.498, 6.092], [7.968, 6.894, 10.689], [3.447, 0.871, 8.977], [8.225, 1.662, 12.319], [0.743, 9.858, 10.123], [5.925, 2.732, 11.795], [1.718, 5.94, 12.808], [7.42, 2.819, 6.796], [1.883, 1.278, 8.794], [4.816, 4.803, 13.008], [0.444, 3.66, 5.986], [4.423, 2.023, 8.413], [1.805, 4.212, 6.718], [0.62, 0.262, 8.794], [7.198, 9.69, 12.647], [3.784, 10.035, 8.116], [9.432, 7.019, 6.495], [6.34, 7.835, 6.962], [4.539, 9.982, 12.701], [9.66, 4.931, 9.97], [6.542, 7.289, 10.038], [6.208, 5.654, 15.023], [8.34, 2.939, 5.388], [7.462, 1.465, 7.729], [5.68, 7.518, 13.191], [3.804, 0.619, 10.518], [4.532, 3.481, 12.082], [8.786, 5.577, 11.18], [5.06, 6.166, 13.88], [3.541, 6.37, 7.141], [8.438, 3.956, 7.472], [7.96, 0.063, 10.253], [2.795, 9.296, 5.818], [7.487, 2.876, 11.506], [5.598, 9.187, 6.398], [9.813, 10.048, 12.25], [0.24, 7.899, 5.952], [0.836, 9.78, 11.721], [8.884, 2.352, 23.202], [3.792, 6.572, 14.721], [3.498, 5.924, 21.115], [11.204, 3.37, 13.099], [8.884, 9.353, 23.202], [5.046, 0.598, 23.699], [3.732, 0.498, 15.296], [2.38, 5.847, 24.794], [8.928, 0.6, 25.159], [11.412, 5.849, 23.4], [11.412, 2.349, 23.402], [8.786, 2.464, 21.063], [3.675, 4.098, 25.17], [2.381, 2.347, 24.794], [2.28, 7.535, 21.15], [5.433, 4.324, 17.699], [10.103, 0.625, 21.568], [8.928, 4.1, 25.157], [7.635, 2.347, 24.788], [4.797, 7.571, 21.573], [10.298, 4.098, 23.686], [6.116, 0.517, 19.654], [8.896, 2.413, 17.776], [8.741, 9.422, 21.08], [1.234, 0.598, 25.215], [7.557, 0.701, 21.045], [2.334, 0.558, 21.446], [6.488, 0.597, 25.22], [1.233, 6.894, 17.909], [6.553, 7.81, 17.721], [2.381, 9.347, 24.795], [1.234, 4.099, 25.216], [3.634, 5.851, 23.213], [2.343, 2.203, 19.511], [6.099, 4.212, 19.882], [9.97, 4.073, 21.537], [3.605, 2.164, 21.071], [11.41, 9.347, 23.403], [7.354, 5.806, 19.552], [4.86, 0.59, 21.485], [6.159, 9.348, 23.407], [7.635, 5.847, 24.788], [3.675, 0.601, 25.171], [6.488, 7.597, 25.22], [6.197, 7.533, 19.842], [10.298, 0.598, 23.687], [1.717, 2.13, 15.472], [3.633, 2.352, 23.211], [8.885, 5.852, 23.201], [8.77, 5.812, 21.056], [7.495, 0.628, 17.876], [3.676, 7.6, 25.168], [5.047, 7.597, 23.697], [10.084, 7.701, 21.549], [11.256, 7.803, 19.815], [6.488, 4.098, 25.219], [8.927, 7.599, 25.156], [9.929, 1.851, 19.392], [3.474, 9.308, 21.08], [11.516, 0.601, 19.875], [1.234, 7.596, 25.216], [6.159, 2.348, 23.407], [7.468, 9.258, 19.378], [7.635, 9.346, 24.789], [10.298, 7.598, 23.686], [2.018, 5.048, 19.95], [2.145, 9.398, 19.542], [7.582, 7.649, 21.3], [6.159, 5.847, 23.405], [5.046, 4.097, 23.698], [3.633, 9.354, 23.212], [4.522, 4.07, 21.472], [1.764, 7.368, 14.773], [10.116, 6.083, 19.593], [5.171, 2.952, 15.437], [10.268, 4.008, 17.869], [5.054, 2.325, 19.584], [6.398, 9.623, 15.808], [7.52, 9.28, 17.326], [7.613, 2.892, 19.258], [9.574, 1.263, 16.209], [0.977, 9.792, 15.029], [1.103, 5.142, 18.345], [0.569, 5.536, 15.235], [11.28, 0.754, 15.964], [10.399, 4.734, 13.708], [3.582, 8.548, 16.537], [10.114, 9.433, 19.585], [9.686, 6.018, 12.437], [4.781, 0.408, 17.764], [4.597, 9.895, 16.28], [3.389, 2.39, 17.293], [6.18, 4.18, 16.098], [1.436, 0.592, 17.624], [9.048, 8.808, 16.816], [7.757, 3.533, 16.49], [2.395, 4.498, 17.351], [7.391, 4.08, 21.43], [4.996, 9.297, 19.735], [4.824, 5.936, 19.655], [8.917, 4.092, 14.262]]}, "run_times": ["melt and quench of 2 cells with the learned potential PET-MAD, 64 runs (173 atoms): 2,351 to 5,609 s each on 4 vCPUs (AMD EPYC, Intel Xeon).", "r²SCAN relaxation, 127 runs (173 atoms): 161 to 933 s each on 16 vCPUs (AMD EPYC, Intel Xeon).", "HSE06 single point, 4 runs (173 atoms): 524 to 1,061 s each on 16 vCPUs (AMD EPYC, Intel Xeon)."]}